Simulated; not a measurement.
{"formula": "Ti2AgGa", "space_group": "P4/mmm", "property": "Bader charges", "method": {"name": "r²SCAN, with Bader's analysis of the density", "program": "our DFT code", "known_error": "In our tests on over 100 crystals, our DFT code's and VASP's mean charges of an element differed by 0.01 e in the median, and by about 0.3 e at most, in perchlorates, where our DFT code's match a calculation with all the electrons."}, "notes": ["A Bader charge is not an oxidation state: in a salt it's usually smaller, and in an alloy it also counts how the atoms share the space.", "Our own script averages the atoms' charges, and gives any maximum of the density on a bond between two like atoms of a non-metal or metalloid to those atoms.", "Electrons between the atoms, as in an electride, count as an atom's unless the density has a maximum there.", "The remaining notes are on the crystal's structure and ground state.", "r²SCAN can give a metal moments that are too large, or that the real one lacks, and can choose the wrong order."], "caution": "The crystal's structure or ground state is in some doubt; see the notes after the results.", "values": {"mean_charges_e": {"Ti": 1.05, "Ag": -1.0, "Ga": -1.1}, "mean_basin_volumes_Å3": {"Ti": 12.1, "Ag": 21.2, "Ga": 19.7}}, "structure": {"cell": {"a": 2.857, "c": 7.981}, "sites": [["Ti", "2g", 0, 0, 0.2617], ["Ag", "1c", 0.5, 0.5, 0], ["Ga", "1d", 0.5, 0.5, 0.5]], "relaxed_in": "r²SCAN", "starting_structure": "a calculated one from the Alexandria database"}, "ground_state": {"method": "r²SCAN", "program": "our DFT code", "energy_above_hull_meV_per_atom": 103, "magnetic_order": "antiferromagnetic"}, "notes_on_the_results": {"notes": ["The remaining notes are on the crystal's structure and ground state.", "In its magnetic order, a distortion strains the crystal by up to 0.4% and shifts atoms by up to 0.02 Å, which is averaged out in the structure that is given."]}, "run_times": {"this_property": ["Our DFT code, r²SCAN single point with Bader charges (16 atoms, 864 k-points, spin-polarised): 2.7 min on 16 vCPUs (Intel Xeon)."]}}